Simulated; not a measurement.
{"formula": "Rb3Na2CeF9", "space_group": "P-3m1", "property": "effective masses", "method": {"name": "r²SCAN without spin–orbit coupling or phonons, as the bare bands' conductivity masses, averaged over each edge's carriers at 300 K", "program": "The DFT code and BoltzTraP2 26.3.1"}, "notes": ["A carrier's mass is the harmonic mean over directions.", "The distance to the next band is the least at one k-point, among the states within 0.1 eV of the edge.", "A density-of-states mass gives the effective density of states at 300 K, and can lie under the conductivity mass where a band isn't parabolic.", "Values are capped at 50 mₑ. A heavier mass is only rough, and the interpolation's noise can make it far too light.", "The remaining notes are on the crystal's structure and ground state.", "The gap of a halide in r²SCAN is typically 25 to 35% too narrow, by our tests."], "caution": "Some of these results are doubtful; see the notes after them.", "values": {"electron_mass_mₑ": "over 50", "electron_masses_by_direction_mₑ": {"in the ab plane": "over 50", "along c": "over 50"}, "electron_density_of_states_mass_mₑ": 42, "effective_density_of_conduction_states_at_300_K_per_cm3": 6.9e+21, "conduction_bottom_at": "A", "distance_to_the_next_conduction_band_eV": 0.26, "hole_mass_mₑ": 8.3, "hole_masses_by_direction_mₑ": {"in the ab plane": 5.5, "along c": "over 50"}, "hole_density_of_states_mass_mₑ": 18, "effective_density_of_valence_states_at_300_K_per_cm3": 2e+21, "valence_top_at": "A", "distance_to_the_next_valence_band_eV": 0.0}, "structure": {"cell": {"a": 6.206, "c": 8.036}, "sites": [["Rb", "1a", 0, 0, 0], ["Rb", "2d", "1/3", "2/3", 0.252], ["Na", "2d", "1/3", "2/3", 0.8417], ["Ce", "1b", 0, 0, 0.5], ["F", "3e", 0.5, 0, 0], ["F", "6i", 0.1609, 0.8391, 0.6609]], "relaxed_in": "r²SCAN", "starting_structure": "a calculated one from the Alexandria database"}, "ground_state": {"method": "r²SCAN", "program": "dft", "energy_above_hull_meV_per_atom": 57, "magnetic_order": "none"}, "notes_on_the_results": {"notes": ["Electrons, whose edge lies at A: 73000 mₑ in the ab plane and 7700 along c, with a harmonic mean of 19000. Their density-of-states mass, with all bands and valleys, is 42.3 mₑ. At the edge's own wavevector, the next band lies 0.27 eV higher. Among the states within 0.1 eV of the edge, that vertical distance falls to about 0.26 eV.", "Holes, whose edge lies at A: 5.55 mₑ in the ab plane and 33000 along c, with a harmonic mean of 8.33. Their density-of-states mass, with all bands and valleys, is 18.3 mₑ. Two bands meet at the edge, to within 5 meV.", "The gap of these bands, 1.32 eV, is well under HSE06's with spin–orbit coupling, 3.18, so their edges may be other states than the real ones, or have other shapes.", "The conduction band may be cerium's 4f, which r²SCAN misplaces."], "on_the_method": {"known_error": "We have no test on bands as narrow as its electrons' and holes', whose masses depend strongly on the functional, and whose real carriers often hop as small polarons."}}, "run_times": {"this_property": ["r²SCAN single point with band energies, 2 runs (15 atoms, 36 k-points): 6 s (bands at 1 k-point) and 21 s (bands at 31 k-points) on 4 vCPUs (Intel Xeon).", "r²SCAN single point with band energies, 3 runs (15 atoms, 36 k-points): from 20 s (bands at 320 k-points) to 33 s (bands at 199 k-points) on 16 vCPUs (Intel Xeon), summing to 82 s.", "BoltzTraP2, band interpolation and Boltzmann transport (15 atoms, 10 bands, 198 irreducible k-points): 8 s on 4 vCPUs (AMD EPYC).", "Together these used 24 vCPU-minutes."]}}